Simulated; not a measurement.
{"series": "Cu(Me-amd)* → Cu* + Me-amd* (Me-amd is N,N'-dimethylacetamidinate, C4H9N2), on the clean faces of conductors", "what_changes": "the face", "about": "These values are gathered from the members' own records, and the series may have further members that aren't given here. A pair of members is compared in the methods that have both. The methods disagree on it if two put it in opposite orders, each by more than any stated margin, and it's otherwise too close to tell if one is within that margin. Signs are counted likewise. A percentage is null where the mean size is within the margin. Agreement between methods doesn't show that they're right.", "quantities": [{"quantity": "the reaction's energy, in eV", "methods_and_checks": ["Plane-wave PAW DFT. rev-vdW-DF2 made the structures and vibrations, from starts that learned potentials proposed, and r²SCAN+rVV10, optB88-vdW and RPBE are single points on those structures. optB88-vdW is close kin to rev-vdW-DF2, so their agreement shows little, and RPBE has no dispersion, so it binds large fragments too weakly. A star marks what is adsorbed. Each fragment is alone in its cell on a clean face, where a film that grows is crowded and rough. Energies are electronic, with no zero-point energy unless they say so. Against 9 binding energies of H, O and small molecules on Ru, Rh and Ir, derived from measurements, the mean absolute error was 0.33 eV (29% of the mean size) in rev-vdW-DF2, 0.49 (43%) in r²SCAN+rVV10, 0.33 (29%) in optB88-vdW and 0.29 (25%) in RPBE. In rev-vdW-DF2, all of them were too strong. RPBE's error is mostly that of NH₃ and two alkanes, which it binds too weakly or not at all. In rev-vdW-DF2, 7 differences between them of over 0.2 eV (0.61 on average) were 25% off, and 100% had the right sign. So rev-vdW-DF2 missed our pass mark (0.2 eV and 25%, with differences under 50% off and 85% right in sign). Trends between faces are barely tested. No measured case had a halogen, a precursor or a large ligand, or was on Mo or a compound. In all 26 whole reactions that were checked against tabulated enthalpies (of metal halides, carbonyls and RuO₄), all four methods put the way from the gaseous precursor to the film too far uphill, by a mean 1.6 to 1.9 eV a molecule (47% to 57% of the mean size). Their spread doesn't show this error, and how it's shared among the steps is unknown."], "members": [{"member": "Cu(111)", "rev-vdW-DF2": 0.08, "r²SCAN+rVV10": 0.14, "optB88-vdW": 0.07, "RPBE": -0.04}, {"member": "η₂-CuAl(001)", "rev-vdW-DF2": -0.32, "r²SCAN+rVV10": -0.12, "optB88-vdW": -0.41, "RPBE": -0.51}, {"member": "θ-CuAl₂(001)", "note": "Cu* moves distant atoms of the slab by up to 0.63 Å, so its energy may include a change of the face itself.", "rev-vdW-DF2": -0.3, "r²SCAN+rVV10": -0.39, "optB88-vdW": -0.37, "RPBE": -0.16}, {"member": "θ-CuAl₂(101)", "rev-vdW-DF2": 0.11, "r²SCAN+rVV10": 0.29, "optB88-vdW": 0.07, "RPBE": -0.03}], "agreement": {"margin": 0.05, "all methods but RPBE": {"on_each_member's_sign": {"agree": 4, "disagree": 0}, "on_each_pair's_order": {"agree": 4, "disagree": 0, "too_close_to_tell": 2}}, "all methods": {"on_each_member's_sign": {"agree": 2, "disagree": 0, "too_close_to_tell": 2}, "on_each_pair's_order": {"agree": 4, "disagree": 1, "too_close_to_tell": 1}}, "r²SCAN+rVV10 against rev-vdW-DF2": {"on_each_member's_sign": {"agree": 4, "disagree": 0}, "on_each_pair's_order": {"agree": 4, "disagree": 0, "too_close_to_tell": 2}, "mean_difference": 0.0875, "mean_absolute_difference_as_percent_of_the_mean_size": 65.4, "mean_absolute_difference_in_changes_between_members_as_percent_of_their_mean_size": 59.3}, "optB88-vdW against rev-vdW-DF2": {"on_each_member's_sign": {"agree": 4, "disagree": 0}, "on_each_pair's_order": {"agree": 4, "disagree": 0, "too_close_to_tell": 2}, "mean_difference": -0.0525, "mean_absolute_difference_as_percent_of_the_mean_size": 25.9, "mean_absolute_difference_in_changes_between_members_as_percent_of_their_mean_size": 16.2}, "RPBE against rev-vdW-DF2": {"on_each_member's_sign": {"agree": 2, "disagree": 0, "too_close_to_tell": 2}, "on_each_pair's_order": {"agree": 4, "disagree": 0, "too_close_to_tell": 2}, "mean_difference": -0.0775, "mean_absolute_difference_as_percent_of_the_mean_size": 72.8, "mean_absolute_difference_in_changes_between_members_as_percent_of_their_mean_size": 60.5}}}, {"quantity": "the barrier, as the rise from the reactants to the highest of them, the top and the products, in eV", "methods_and_checks": ["Plane-wave PAW DFT. rev-vdW-DF2 made the structures and vibrations, from starts that learned potentials proposed, and r²SCAN+rVV10, optB88-vdW and RPBE are single points on those structures. optB88-vdW is close kin to rev-vdW-DF2, so their agreement shows little, and RPBE has no dispersion, so it binds large fragments too weakly. A star marks what is adsorbed. Each fragment is alone in its cell on a clean face, where a film that grows is crowded and rough. Energies are electronic, with no zero-point energy unless they say so. Against 15 barriers of small molecules on Ru, Rh, Ir and NiAl, derived from measurements (three are those of functionals that match molecular beams, one of them RPBE), the mean absolute error was 0.41 eV (46% of the mean size) in rev-vdW-DF2, 0.50 (55%) in r²SCAN+rVV10, 0.35 (39%) in optB88-vdW and 0.16 (18%) in RPBE. On average rev-vdW-DF2 put the 7 from the gas 0.56 eV (77%) too low, the 5 splittings on the surface 0.29 eV (31%) too low and the 3 recombinations 0.28 eV (22%) too high. In rev-vdW-DF2, 29 differences between them of over 0.2 eV (0.87 on average) were 58% off, and 86% had the right sign. So rev-vdW-DF2 missed our pass mark (0.2 eV and 25%, with differences under 50% off and 85% right in sign). RPBE met it. Trends between faces are barely tested. No measured case had a halogen, a precursor or a large ligand, or was on Mo or a silicide. In all 26 whole reactions that were checked against tabulated enthalpies (of metal halides, carbonyls and RuO₄), all four methods put the way from the gaseous precursor to the film too far uphill, by a mean 1.6 to 1.9 eV a molecule (47% to 57% of the mean size). Their spread doesn't show this error, and how it's shared among the steps is unknown."], "members": [{"member": "Cu(111)", "note": "On a rigid slab the saddle has no imaginary mode, so its lowest one is left out of the rates.", "rev-vdW-DF2": 0.15, "r²SCAN+rVV10": 0.2, "optB88-vdW": 0.13, "RPBE": 0.13}, {"member": "η₂-CuAl(001)", "rev-vdW-DF2": 0.45, "r²SCAN+rVV10": 0.68, "optB88-vdW": 0.37, "RPBE": 0.34}, {"member": "θ-CuAl₂(001)", "note": "Cu* moves distant atoms of the slab by up to 0.63 Å, so its energy may include a change of the face itself. On a rigid slab the saddle has no imaginary mode, so its lowest one is left out of the rates.", "rev-vdW-DF2": 0.27, "r²SCAN+rVV10": 0.35, "optB88-vdW": 0.21, "RPBE": 0.42}, {"member": "θ-CuAl₂(101)", "rev-vdW-DF2": 0.39, "r²SCAN+rVV10": 0.53, "optB88-vdW": 0.36, "RPBE": 0.47}], "agreement": {"margin": 0.05, "all methods but RPBE": {"on_each_member's_sign": {"agree": 4, "disagree": 0}, "on_each_pair's_order": {"agree": 5, "disagree": 0, "too_close_to_tell": 1}}, "all methods": {"on_each_member's_sign": {"agree": 4, "disagree": 0}, "on_each_pair's_order": {"agree": 3, "disagree": 2, "too_close_to_tell": 1}}, "r²SCAN+rVV10 against rev-vdW-DF2": {"on_each_member's_sign": {"agree": 4, "disagree": 0}, "on_each_pair's_order": {"agree": 6, "disagree": 0}, "mean_difference": 0.125, "mean_absolute_difference_as_percent_of_the_mean_size": 39.7, "mean_absolute_difference_in_changes_between_members_as_percent_of_their_mean_size": 58.8}, "optB88-vdW against rev-vdW-DF2": {"on_each_member's_sign": {"agree": 4, "disagree": 0}, "on_each_pair's_order": {"agree": 5, "disagree": 0, "too_close_to_tell": 1}, "mean_difference": -0.0475, "mean_absolute_difference_as_percent_of_the_mean_size": 15.1, "mean_absolute_difference_in_changes_between_members_as_percent_of_their_mean_size": 20.6}, "RPBE against rev-vdW-DF2": {"on_each_member's_sign": {"agree": 4, "disagree": 0}, "on_each_pair's_order": {"agree": 3, "disagree": 2, "too_close_to_tell": 1}, "mean_difference": 0.025, "mean_absolute_difference_as_percent_of_the_mean_size": 28.6, "mean_absolute_difference_in_changes_between_members_as_percent_of_their_mean_size": 86.3}}}]}